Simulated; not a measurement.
{"formula": "Sc3Mg3PdGe2", "space_group": "P-62m", "property": "relaxed structure and formation energy", "method": {"name": "r²SCAN", "program": "dft", "known_error": "On alloys and other crystals with few anions or none in our tests, it missed measured formation enthalpies by 0.05 eV per atom and volumes by 1.5% on average. Its competing phases and elements may have used any of our builds. Put on one zero, their energies agreed within 0.13 meV per atom in nine of ten, but about one magnetic run in fifty ended in another state."}, "notes": ["A learned potential took the relaxation's first steps, and DFT finished it. No distortion of lower symmetry was looked for, except any that an order of spins or orbitals brings, so the crystal may be unstable against one.", "The hull is built from a list of measured and predicted phases of these elements, in the same method. Most of those were relaxed by a learned potential and then loosely by DFT, which in a few left the potential's cell as it was.", "In our tests the cohesive energies of 22 transition metals missed by 0.4 eV per atom on average, and a compound carries its elements' errors in proportion.", "The states at the Fermi level are averaged over about 0.1 eV.", "Our list of phases has no other structure of this formula, so none was compared."], "values": {"formation_energy_eV_per_atom": -0.716, "energy_above_hull_meV_per_atom": 0, "cohesive_energy_eV_per_atom": 3.95, "band_gap_eV": 0.0, "states_at_fermi_level_per_eV_per_atom": 0.25, "unenhanced_sommerfeld_coefficient_mJ_per_K2_per_mol_of_atoms": 0.58, "density_g_per_cm3": 4.41, "volume_Å3_per_atom": 19.21, "magnetic_order": "none", "dimensions_of_bonding": 3, "is_polar": false, "nearest_neighbours_Å": {"Mg–Pd": 2.66, "Mg–Ge": 2.7, "Sc–Ge": 2.92}, "neighbours": {"Sc": "4 Ge at 2.92 Å, 1 Pd at 2.94 Å, 6 Mg (2 at 3.11 and 4 at 3.26 Å) and 4 Sc at 3.65 Å", "Mg": "2 Pd at 2.66 Å, 2 Ge at 2.70 Å, 2 Mg at 2.99 Å and 6 Sc (2 at 3.11 and 4 at 3.26 Å)", "Pd": "6 Mg at 2.66 Å and 3 Sc at 2.94 Å", "Ge": "3 Mg at 2.70 Å and 6 Sc at 2.92 Å"}, "lowest_mixture_of_other_formulas": [{"formula": "Sc5Ge3", "space_group": "P6_3/mcm", "share_of_atoms": 0.444, "formation_energy_eV_per_atom": -0.919, "structure_is_from": "the Materials Project"}, {"formula": "Mg5Pd2", "space_group": "P6_3/mmc", "share_of_atoms": 0.309, "formation_energy_eV_per_atom": -0.468, "structure_is_from": "the Materials Project"}, {"formula": "Sc2MgGe2", "space_group": "P4/mbm", "share_of_atoms": 0.139, "formation_energy_eV_per_atom": -0.77, "structure_is_by_analogy": true}, {"formula": "Mg26Pd7", "space_group": "Fm-3", "share_of_atoms": 0.108, "formation_energy_eV_per_atom": -0.366, "structure_is_by_analogy": true}], "energy_above_that_mixture_meV_per_atom": -16}, "structure": {"cell": {"a": 7.03, "c": 4.04}, "sites": [["Sc", "3f", 0.4184, 0, 0], ["Mg", "3g", 0.7541, 0, 0.5], ["Pd", "1a", 0, 0, 0], ["Ge", "2d", "1/3", "2/3", 0.5]], "relaxed_in": "r²SCAN", "before_relaxation": {"source": "a guess, made by putting other elements into another crystal's structure, and relaxing or resizing it with learned potentials", "space_group": "P-62m", "cell": {"a": 7.019, "c": 4.049}, "sites": [["Sc", "3f", 0.4166, 0, 0], ["Mg", "3g", 0.755, 0, 0.5], ["Pd", "1a", 0, 0, 0], ["Ge", "2d", "1/3", "2/3", 0.5]]}}, "notes_on_the_results": {"notes": ["The formation energy is relative to hcp Sc (ferromagnetic in r²SCAN, unlike the real metal; the moments lower that metal by about 40 meV per Sc atom), hcp Mg, fcc Pd (ferromagnetic in r²SCAN, unlike the real metal; the moments lower that metal by about 10 meV per Pd atom) and diamond Ge.", "The relaxed crystal is itself among the listed phases, one built by analogy with a form of Sc₃PdAl₃Ge₂.", "No lower state came from starting with parallel spins."]}, "run_times": {"relaxation_and_ground_state": ["The learned potential PET-MAD, first guess at the structure, which DFT may not use (9 atoms): 10 s on 4 vCPUs (AMD EPYC).", "r²SCAN single point, 5 runs (9 atoms): from 10 s (225 k-points, light settings) to 18 s (588 k-points) on 4 vCPUs (AMD EPYC), summing to 71 s.", "r²SCAN relaxation (9 atoms, 243 k-points, 5 steps): 19 s on 4 vCPUs (AMD EPYC).", "r²SCAN relaxation (9 atoms, 588 k-points, 4 steps): 12 s on 16 vCPUs (AMD EPYC).", "r²SCAN single point with band energies (9 atoms, 360 k-points, bands at 134 k-points): 11 s on 16 vCPUs (AMD EPYC).", "Together these used 13 vCPU-minutes."]}}